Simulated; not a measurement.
{"formula": "NiWO4", "space_group": "P2/c", "property": "the electronic and static permittivities, Born charges and optical vibrations at Γ", "method": {"name": "the dielectric response, starting from the crystal as relaxed in HSE06", "program": "our DFT code", "run_in": "HSE06", "as_run": ["Our DFT code calculated the response to a field and the vibrations at Γ by perturbation theory in HSE06, for the relaxed crystal, in its magnetic order. The force constants come from a coarser k-mesh than usual, on which soft polar vibrations come out too soft."], "by_quantity": ["birefringence: HSE06, of the electrons alone, at long wavelengths; in size", "refractive index: HSE06, of the electrons alone, at long wavelengths"], "in_general": "Perturbation theory gives the electronic permittivity and, except in most magnets, the Born charges. Where it can't take the ground state's functional, another stands in. Harmonic vibrations give the ions' part. Against measurements, r²SCAN's electronic permittivity was typically 5% off (HSE06's 2%), at worst 31% high or 66% low, and the top frequency 3%. Across 120 crystals, r²SCAN's static permittivity was typically 4% off below 20, and 21% above. Our DFT code gives the electrons' response and force constants. A repeat uses VASP. Our own scripts take slopes where runs give only forces or Berry phases, impose symmetry and sum rules, find the modes, and apply Gonze and Lee's formulas."}, "notes": ["Our DFT code calculated the response to a field and the vibrations at Γ by perturbation theory in HSE06, for the relaxed crystal, in its magnetic order. The force constants come from a coarser k-mesh than usual, on which soft polar vibrations come out too soft."], "structure": {"cell": {"a": 4.612, "b": 5.673, "c": 4.902, "beta": 90}, "sites": [["Ni", "2e", 0, 0.1591, 0.25], ["W", "2f", 0.5, 0.6797, 0.25], ["O", "4g", 0.2428, 0.1244, 0.598], ["O", "4g", 0.2824, 0.392, 0.0674]], "relaxed_in": "HSE06", "starting_structure": "a measured one from the Crystallography Open Database"}, "values": {"electronic_permittivity": 4.86, "static_permittivity": 14.8, "refractive_index": 2.206, "birefringence": 0.121, "lowest_optical_vibration_at_Γ_in_cm⁻¹": 96, "highest_vibration_at_Γ_without_the_longitudinal_shift_in_cm⁻¹": 915, "highest_vibration_at_Γ_with_the_longitudinal_shift_in_cm⁻¹": 923}, "notes_on_the_results": {"notes": ["Electronic permittivity ε∞, with the ions held: 4.65 along b, and from 4.75 to 5.19 in the plane of a and c, with a mean of 4.86. Well below the gap and above the vibrations, the mean gives a refractive index of 2.206, and the birefringence is 0.121.", "Born charges in e, as means over directions: Ni +2.63 (principal values +2.34, +2.48 and +3.08), W +6.57 (principal values +5.57, +6.25 and +7.88), O1 −2.21 (principal values −4.29, −1.42 and −0.93), O2 −2.39 (principal values −3.84, −2.33 and −0.98).", "Static permittivity, with the ions free and the cell held: 12.2 along b, and from 12.6 to 19.6 in the plane of a and c, with a mean of 14.8. Of the 9.94 that the ions add to the mean, 1.95 comes from the vibration at 263 cm⁻¹ (kinetic energy 75% O, 13% Ni and 12% W), 1.33 from that at 282 cm⁻¹ (85% O and 11% Ni) and 1.14 from that at 557 cm⁻¹ (89% O and 11% W). The lowest vibration that adds 0.1 or more is at 183 cm⁻¹ (48% Ni, 29% O and 23% W), and adds 0.27. The polar vibrations' mean frequency, weighted by what each adds and taken over inverse squares, is 298 cm⁻¹.", "Optical vibrations at Γ, without the longitudinal shift, run from 96 to 915 cm⁻¹, and number 33. The lowest one's kinetic energy is 87% W, and the highest one's 97% O. With the field that a long polar wave brings, the highest frequency in any direction is 923 cm⁻¹."]}, "run_times": {"this_calculation": ["Our DFT code, HSE06 DFPT Γ-point phonons with their ground state (24 atoms, 18 k-points, spin-polarised): 91 min on 32 vCPUs (Intel Xeon).", "Our DFT code, HSE06 single point (24 atoms, 18 k-points, spin-polarised): 98 s on 16 vCPUs (AMD EPYC).", "Our DFT code, HSE06 DFPT permittivity and Born charges with their ground state (24 atoms, 18 k-points, spin-polarised): 13 min on 32 vCPUs (Intel Xeon).", "Together these used 56 vCPU-hours."]}}